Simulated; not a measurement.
{"formula": "Cu3Ni4ZrO12", "space_group": "Im-3", "property": "plasma frequency and Fermi velocity", "method": {"name": "r²SCAN+U (U = 3 eV on Cu and 2.4 eV on Ni)", "program": "The DFT code and BoltzTraP2 26.3.1", "known_error": "In our tests on 28 metals, its plasma frequencies missed the measured ones by 13% in the median and were mostly too high, most of all in the magnets Fe and FeSn, at 1.7 and 2.6 times the measured."}, "notes": ["BoltzTraP2 interpolated the bands from 8853 irreducible k-points. The sums over the Fermi surface are at 300 K, without spin–orbit coupling. The plasma frequency is Drude's, unscreened. All electrons are taken to have one mean free path λ, which isn't calculated. Correlations that make electrons heavier are left out.", "These figures depend on the U, and this method can leave a real Mott insulator metallic.", "These are the figures of the magnetic order that is given, and can change much with that order.", "The remaining notes are on the crystal's structure and ground state.", "r²SCAN+U can choose the wrong magnetic order, or give one to a crystal that really has none."], "caution": "The crystal's structure or ground state is in some doubt; see the notes after the results.", "structure": {"cell": {"a": 7.162}, "sites": [["Cu", "6b", 0, 0.5, 0.5], ["Ni", "8c", 0.25, 0.25, 0.25], ["Zr", "2a", 0, 0, 0], ["O", "24g", 0, 0.1671, 0.2963]], "relaxed_in": "r²SCAN+U (U = 3 eV on Cu and 2.4 eV on Ni)", "starting_structure": "a calculated one from the Open Quantum Materials Database"}, "values": {"plasma_frequency_eV": 1.7, "rms_fermi_velocity_1e5_m_per_s": 2.51, "resistivity_times_mean_free_path_1e-16_ohm_m2": 48.0, "spin_polarisation_of_current_percent": 100}, "ground_state": {"method": "r²SCAN+U", "program": "dft", "energy_above_hull_meV_per_atom": 93, "magnetic_order": "ferromagnetic"}, "notes_on_the_results": {"notes": ["The mean plasma frequency is 1.70 eV for the majority spin and 0.00 eV for the minority spin, which add in squares. In these sums the two spins have 0.16 and 0.00 states per eV and atom. With one relaxation time, the current's spin polarisation is 100%, in favour of the majority spin.", "The remaining notes are on the crystal's structure and ground state.", "The Ni ions lie on a symmetry axis and, by a rough count from the net moment, may have their d level partly filled, and no run started from a Jahn–Teller distortion that alternates from ion to ion. So r²SCAN+U could have missed a gap that needs such a distortion, or an order of the orbitals or charges.", "The crystal comes out as a metal with its U, which suits insulators: a U favours moments, and an order of charges or orbitals that would open a gap can be missed."]}, "run_times": {"this_property": ["r²SCAN+U single point with band energies, 46 runs (20 atoms, 8×8×8 k-mesh, spin-polarised): from 17 s (bands at 35 k-points) to 62 s (bands at 385 k-points) on 16 vCPUs (AMD EPYC), summing to 33 min.", "BoltzTraP2, band interpolation and Boltzmann transport, 6 runs (20 atoms, 11 bands): from 4 s (35 irreducible k-points) to 2.1 min (3,147 irreducible k-points) on 4 vCPUs (AMD EPYC), summing to 2.7 min.", "BoltzTraP2, band interpolation and Boltzmann transport (20 atoms, 11 bands, 8,853 irreducible k-points): 9.3 min on 32 vCPUs (AMD EPYC).", "Together these used 14 vCPU-hours."]}}